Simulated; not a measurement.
{"material": "amorphous Ta₀.₉La₀.₁O₁.₇₅N₀.₄₄ on 4H-SiC", "family": "amorphous insulators on GaN and silicon carbide", "design": {"channel": "4H-SiC", "host": "Ta", "guest": "La", "share": 0.1, "nitrogen": 0.2}, "what": "band alignment of amorphous Ta₀.₉La₀.₁O₁.₇₅N₀.₄₄ on 4H-SiC(0001)", "method": "The line-up is the mean of 10 stacks in r²SCAN, and the insulator's edges are the median of 6 vibrating cells in dielectric-dependent PBE0. All were quenched with the learned potential PET-MAD. The channel's edges are HSE06's, with spin–orbit coupling. The code is our DFT code, but for the channel's lattice and spin–orbit shift and the permittivity, which are VASP's. The interfaces are abrupt, with no interlayer. A stack has a gap if r²SCAN gives it over 0.3 eV at its one k-point. The others are averaged in, and the barriers are unsound if they are the majority. The optical permittivity is from r²SCAN in VASP.", "check_against_measurements": {"summary": "Barriers for holes were compared with 18 photoemission values from three groups, mostly of simple oxides on GaN. A change of insulator within one group's values was 0.63 eV off, against 1.03 eV for predicting no change, but among the metal oxides alone it was hardly better than predicting no change. Barriers for electrons failed the same check (1.6 eV off, no better than no change), and oxynitrides, the interface's own dipole and the other properties are unchecked.", "properties": {"barrier for holes": {"bar": "missed, with an error in a change of 0.63 eV, where 0.5 was allowed and predicting no change gives 1.03", "least_change_taken_as_resolved": "0.65 eV"}}, "failed": {"barrier for electrons": "an error in a change of 1.63 eV, against a bar of 0.50 and 1.60 for predicting no change"}}, "known_limit": "Against 12 measured cases on GaN and SiC, ten of this method's conduction edges were within about 0.8 eV, as often high as low. MgO's was about 3 eV too low, and that of an oxide of Al and Ti 1.5 eV too high. So a change in the barrier for electrons between insulators was no better than predicting none.", "caveats": ["By our own rule, a cell is partly crystallised if its cations' strongest Bragg peak is over half a perfect crystal's. Glassy ones have 0.15 to 0.4 of it, and some lie between.", "The hybrid's gaps of these glasses can miss those of real films by about 2 eV either way. Silica's is 9.9 eV against a measured 8.9 (Afanas'ev and Stesmans, 2000), and MgO's barriers on GaN are 2.3 eV for holes and 0.1 for electrons, against a measured 1.2 and 2.8 (Supardan and colleagues, 2019)."], "percent_of_stacks_with_a_gap": 100.0, "channel_gap_ev": 3.137, "values": {"electron_barrier_ev": -0.028, "hole_barrier_ev": 1.279, "insulator_gap_ev": 4.388, "density_g_cm3": 7.367, "optical_permittivity": 4.54}, "standard_errors_of_sampling": {"electron_barrier_ev": 0.08, "hole_barrier_ev": 0.08, "insulator_gap_ev": 0.083, "density_g_cm3": 0.117, "optical_permittivity": 0.121}, "partly_crystallised_but_counted_with_the_rest": {"stacks": "0 of 10", "cells_of_the_glass": "0 of 6"}, "definitions": "The barrier for holes is the channel's valence edge less the insulator's, and that for electrons is the insulator's conduction edge less the channel's. By our own rule, the glass's valence edge passes over one filled level for every 20 anions, which in oxides usually puts it 0.2 to 0.7 eV under the highest, and with nitrogen can put it further. Its conduction edge passes over up to as many empty levels that are spread over fewer than ten atoms.", "run_times": ["r²SCAN and HSE06 on the channel's crystal in our DFT code (8 atoms): 8 s on 16 vCPUs (Intel Xeon).", "melt, quench and vibrations of the glass with PET-MAD, 6 runs (99 atoms): 1,148 to 2,768 s each on 4 vCPUs (AMD EPYC, Intel Xeon).", "r²SCAN relaxation of the glass in our DFT code, 6 runs (99 atoms): 206 to 653 s each on 16 vCPUs (AMD EPYC, Intel Xeon).", "levels of the glass in our DFT code, once with HSE06 and twice with dielectric-dependent PBE0, 6 runs (99 atoms): 255 to 843 s each on 16 vCPUs (AMD EPYC).", "melt and quench of the insulator on the channel with PET-MAD, 10 runs (271 atoms): 678 to 1,965 s each on 16 vCPUs (AMD EPYC, Intel Xeon).", "r²SCAN relaxation of the stack in our DFT code, 10 runs (367 atoms): 216 to 543 s each on 16 vCPUs (AMD EPYC, Intel Xeon)."]}